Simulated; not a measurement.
{"formula": "FeH", "space_group": "P6_3/mmc", "property": "optical response and colour of a metal", "method": {"name": "r²SCAN", "program": "dft", "known_error": "In our tests on 21 metals, its reflectance near 633 nm missed the measured one by 4 percentage points in the median, but by 19 to 28 in copper, TiN and AuAl₂, and in an earlier test by 38 in VN."}, "notes": ["The spectrum is that of independent particles, without local fields or spin–orbit coupling. The free electrons' damping isn't calculated, but taken as 0.1 eV. The transitions between bands are smeared by 0.1 eV, and their lifetimes, which would smooth peaks and dips, are left out.", "A reflectance is a flat surface's at normal incidence, and the colour is that of its mirror reflection in daylight. They and ε are means over polarisations. The film is free-standing and has that mean ε, and the sunlight is AM1.5G. The sphere is far smaller than the wavelength, and a value for a range is a mean over photon energy.", "These are the figures of the magnetic order that is given, and can change much with that order. The plasma energy and colour can be far off if the moments are false.", "The lowest plasmon is taken as the first energy at which ε₁ rises through zero with an ε₂ under 2, or under 5 if that zero is sharp. The strongest peak of energy loss can lie far higher. Over 8 eV ε₁ often grazes zero, so the plasmon can be many eV wide, and another zero could have counted. Its energy hasn't been tested against measurement.", "The remaining notes are on the crystal's structure and ground state.", "r²SCAN can give a metal moments that are too large, or that the real one lacks, and can choose the wrong order.", "r²SCAN puts the magnetic metals Cr, Fe and Co too low in energy beside many of their compounds, so this crystal's energy above the hull may be too high."], "caution": "The crystal's structure or ground state is in some doubt; see the notes after the results.", "values": {"unscreened_plasma_energy_of_free_electrons_eV": 5.17, "least_unscreened_plasma_energy_over_polarisations_eV": 4.7, "polarisation_of_plasmon_and_onset": "along c", "lowest_plasmon_eV": 21.26, "interband_onset_eV": null, "reflectance_percent": {"450 nm": 52, "550 nm": 50, "633 nm": 51, "650 nm": 51}, "permittivity_at_633_nm": {"ε1": 0.23, "ε2": 18}, "interband_ε2": {"0.5 eV": 28, "0.75 eV": 27, "1 eV": 23, "1.25 eV": 22, "1.5 eV": 21, "2 eV": 17, "3 eV": 13, "5 eV": 4.2}, "colour_CIELAB": {"L*": 76, "a*": 1, "b*": -2, "C*": 2}, "sunlight_absorbed_by_an_opaque_piece_percent": 42, "daylight_through_a_10_nm_film_percent": 26, "width_of_hyperbolic_range_eV": 0.0, "absorption_of_a_small_sphere_in_water_um2_per_um3": {"400 to 700 nm": 16, "700 to 1350 nm": 6.6}, "mean_interband_ε2_from_800_to_2500_nm": 24}, "structure": {"cell": {"a": 2.632, "c": 9.127}, "sites": [["Fe", "2a", 0, 0, 0], ["Fe", "2c", "1/3", "2/3", 0.25], ["H", "4f", "1/3", "2/3", 0.6221]], "relaxed_in": "r²SCAN", "starting_structure": "a calculated one from the Open Quantum Materials Database"}, "ground_state": {"method": "r²SCAN", "program": "dft", "energy_above_hull_meV_per_atom": 71, "magnetic_order": "ferromagnetic"}, "notes_on_the_results": {"notes": ["The free electrons' plasma energy is 5.17 eV (4.7 across c and 6.0 along c). The plasmon is given for light polarised along c, where the crystal conducts best. That polarisation's ε₁ first rises through zero at 1.82 eV, but with an ε₂ of 10 that is too damped to count as a plasmon. The lowest zero that is sharp, or has little loss, is the plasmon at 21.26 eV.", "For light polarised along c, the ε₂ of the transitions between bands is already over 1 at 0.3 eV, the lowest energy that is looked at, so no onset is given. A clear window, in which it stays under 1 just above the plasmon, is looked for only where the plasmon lies under 5 eV.", "At 633 nm, by axis, ε is −0.44 + 21i across c and 1.6 + 12i along c. Depending on the polarisation, it reflects 55% across c and 42% along c, a contrast of 12 points by the unrounded values.", "Between 0.5 and 5 eV, a small sphere of it in water absorbs with its most prominent peak at 4.96 eV, where its cross-section for each volume is 86 μm² per μm³ and ε is −1.0 + 4.3i for the polarisation that absorbs most. The sphere's plasmon needs ε₁ near −3.5 and a small ε₂.", "From 1.82 eV to 2.54 eV, ε₁ is negative for one polarisation and positive for another, and that is the widest of several such stretches. But to count as hyperbolic it has to be larger in size than ε₂ in both, and no such range is 0.05 eV wide. Within that stretch it comes nearest at 2.52 eV, where ε is −0.91 + 18i across c and 0.77 + 16i along c.", "The remaining notes are on the crystal's structure and ground state.", "Another structure of this formula, one from the Materials Project in space group Fm-3m, lies 11 meV per atom below the crystal."]}, "run_times": {"this_property": ["r²SCAN single point with independent-particle optics (8 atoms, 2,166 k-points, 42 empty bands, spin-polarised): 45 min on 4 vCPUs (AMD EPYC)."]}}